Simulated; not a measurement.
{"formula": "MgMn2(PO4)2", "space_group": "P-1", "property": "band gap", "method": {"name": "HSE06, without phonons or spin–orbit coupling", "program": "dft"}, "notes": ["Whether the gap is direct is judged in the zone of the magnetic cell, which is twice as large as the crystal's primitive cell and folds its bands.", "Excitations within a partly filled d shell can absorb light far below this gap.", "The remaining notes are on the crystal's structure and ground state.", "r²SCAN+U can choose the wrong magnetic order, or give one to a crystal that really has none."], "caution": "The crystal's structure or ground state is in some doubt; see the notes after the results.", "structure": {"cell": {"a": 4.767, "b": 5.532, "c": 6.329, "alpha": 89.61, "beta": 83.91, "gamma": 71.16}, "sites": [["Mg", "1a", 0, 0, 0], ["Mn", "2i", 0.2734, 0.408, 0.2976], ["P", "2i", 0.3763, 0.2118, 0.7881], ["O", "2i", 0.1938, 0.2685, 0.0097], ["O", "2i", 0.2223, 0.4193, 0.6342], ["O", "2i", 0.3093, 0.7719, 0.1966], ["O", "2i", 0.3638, 0.9474, 0.7254]], "relaxed_in": "r²SCAN+U (U = 1.7 eV on Mn)", "starting_structure": "a calculated one from the Materials Project"}, "values": {"band_gap_eV": 4.96, "gap_type": "direct", "least_direct_gap_eV": 4.96, "sizes_of_the_largest_moments_within_atomic_spheres_μB": {"Mn": 4.22}}, "ground_state": {"method": "r²SCAN+U", "program": "dft", "energy_above_hull_meV_per_atom": 33, "band_gap_eV": 3.9, "magnetic_order": "antiferromagnetic"}, "notes_on_the_results": {"notes": ["The remaining notes are on the crystal's structure and ground state.", "Learned potentials relaxed some other structures of this formula and put them higher, and DFT didn't calculate them, so one may still be lower."], "on_the_method": {"known_error": "We have no test on such salts of divalent manganese, and in our tests on ten ionic halides without moments, to which it gave 4 to 6 eV, HSE06 was 1.1 to 2.6 eV narrower than the measured band gap."}}, "run_times": {"this_property": ["HSE06 single point with band energies (26 atoms, 3×3×3 k-mesh, bands at 8 k-points, spin-polarised): 46 s on 16 vCPUs (AMD EPYC)."]}}